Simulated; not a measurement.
{"formula": "Ti3NbSn2", "space_group": "Cmmm", "property": "relaxed structure and formation energy", "method": {"name": "r²SCAN", "program": "dft", "known_error": "On alloys and other crystals with few anions or none in our tests, it missed measured formation enthalpies by 0.05 eV per atom and volumes by 1.5% on average. Its competing phases and elements may have used one too. Put on one zero, their energies agreed within 0.13 meV per atom in nine of ten, but about one magnetic run in fifty ended in another state."}, "notes": ["A learned potential took the relaxation's first steps, and DFT finished it. No distortion of lower symmetry was looked for, except any that an order of spins or orbitals brings, so the crystal may be unstable against one.", "The values with spin–orbit coupling rest on a further run, with no atom moved and the spins started along c. All the others leave it out.", "The hull is built from a list of measured and predicted phases of these elements, in the same method. Most of those were relaxed by a learned potential and then loosely by DFT, which in a few left the potential's cell as it was.", "In our tests the cohesive energies of 22 transition metals missed by 0.4 eV per atom on average, and a compound carries its elements' errors in proportion.", "The states at the Fermi level are averaged over about 0.1 eV.", "A label such as Ti1 counts that element's sites, in the structure's order.", "The formation energy is relative to ω-Ti (lower in r²SCAN than its usual form), bcc Nb and grey Sn.", "r²SCAN puts grey tin, the reference for Sn, about 0.1 eV per atom too far below white tin, the metal (against the real difference in Mehl et al., arXiv:2010.07168). So a metal's formation energy can be about 0.1 eV too high for each Sn atom, as our fit to measured intermetallics also finds, with a wide scatter. That changes its energy above the hull only where elemental Sn is a competing phase."], "caution": "Some of these results are doubtful; see the notes after them.", "structure": {"cell": {"a": 4.402, "b": 13.434, "c": 3.728}, "sites": [["Ti", "2a", 0, 0, 0], ["Ti", "4i", 0, 0.3305, 0], ["Nb", "2c", 0.5, 0, 0.5], ["Sn", "4j", 0, 0.1562, 0.5]], "relaxed_in": "r²SCAN", "before_relaxation": {"source": "a calculated one from the Alexandria database", "space_group": "Cmmm", "cell": {"a": 4.434, "b": 13.438, "c": 3.724}, "sites": [["Ti", "2a", 0, 0, 0], ["Ti", "4i", 0, 0.3327, 0], ["Nb", "2c", 0.5, 0, 0.5], ["Sn", "4j", 0, 0.1572, 0.5]]}}, "values": {"formation_energy_eV_per_atom": -0.351, "energy_above_hull_meV_per_atom": 27, "cohesive_energy_eV_per_atom": 4.85, "band_gap_eV": 0.0, "states_at_fermi_level_per_eV_per_atom": 0.6, "unenhanced_sommerfeld_coefficient_mJ_per_K2_per_mol_of_atoms": 1.41, "density_g_per_cm3": 7.14, "volume_Å3_per_atom": 18.37, "magnetic_order": "ferromagnetic", "kind_of_order_is_decided_in_this_method": false, "net_moment_μB_per_formula_unit": 0.83, "formation_energy_with_spin_orbit_eV_per_atom": -0.352, "band_gap_with_spin_orbit_eV": 0.0, "states_at_fermi_level_with_spin_orbit_per_eV_per_atom": 0.6, "dimensions_of_bonding": 3, "is_polar": false, "nearest_neighbours_Å": {"Ti–Sn": 2.81, "Ti–Nb": 2.88}, "neighbours": {"Ti1": "4 Sn at 2.81 Å, 4 Nb at 2.88 Å and 4 Ti at 3.17 Å [cuboctahedron]", "Ti2": "6 Sn (4 at 2.89 and 2 at 2.99 Å), 2 Nb at 2.94 Å and 4 Ti (2 at 3.09 and 2 at 3.17 Å) [cuboctahedron]", "Nb": "8 Ti (4 at 2.88 and 4 at 2.94 Å) and 4 Sn at 3.04 Å [cuboctahedron]", "Sn": "8 Ti (2 at 2.81, 4 at 2.89 and 2 at 2.99 Å), 2 Nb at 3.04 Å and 2 Sn at 3.35 Å"}, "shortest_distances_of_other_pairs_Å": {"Nb–Nb": 3.73}, "lowest_mixture_of_other_formulas": [{"formula": "Ti2NbSn", "space_group": "Cmcm", "share_of_atoms": 0.556, "formation_energy_eV_per_atom": -0.358, "structure_is_from": "OQMD"}, {"formula": "Ti6Sn5", "space_group": "P6_3/mmc", "share_of_atoms": 0.407, "formation_energy_eV_per_atom": -0.397, "structure_is_from": "the Materials Project"}, {"formula": "Nb3Sn", "space_group": "Pm-3n", "share_of_atoms": 0.037, "formation_energy_eV_per_atom": -0.226, "structure_is_from": "the Materials Project"}], "energy_above_that_mixture_meV_per_atom": 18}, "notes_on_the_results": {"notes": ["The crystal lies 27 meV per atom above another structure of this formula, one built by analogy with a form of Ti₃NbAl₂, in space group P-3m1. That structure has a formation energy of −0.379 eV per atom and 18.2 Å³ per atom, and is listed with 6 atoms in its primitive cell. On its own mesh of k-points, that structure's gap is zero in r²SCAN.", "The relaxed crystal is itself among the listed phases, one from Alexandria.", "The magnetic order is undecided, since the lowest states are too close to rank with confidence. DFT often gives a metal weak moments that the real one lacks, so this one's may not be real."]}, "run_times": {"relaxation_and_ground_state": ["The learned potential PET-MAD, first guess at the structure, which DFT may not use (6 atoms): 11 s on 4 vCPUs (AMD EPYC).", "r²SCAN single point, 11 runs: from 5 s (6 atoms, 280 k-points, spin-polarised, light settings) to 87 s (12 atoms, 384 k-points, spin-polarised) on 4 vCPUs, summing to 5.4 min.", "r²SCAN relaxation (6 atoms, 336 k-points, spin-polarised, 7 steps): 52 s on 4 vCPUs (AMD EPYC).", "r²SCAN relaxation (12 atoms, 384 k-points, spin-polarised, 5 steps): 5 s on one H100 GPU.", "r²SCAN single point, 5 runs (spin-polarised, light settings): from 43 s to 3.0 min (both of those: 12 atoms, 144 k-points) on 4 vCPUs, summing to 7.4 min.", "r²SCAN single point, 4 runs (spin-polarised, light settings): from 25 s (12 atoms, 144 k-points) to 60 s (24 atoms, 96 k-points) on 16 vCPUs, summing to 2.6 min.", "r²SCAN single point with band energies (6 atoms, 768 k-points, bands at 334 k-points, spin-polarised): 27 s on 4 vCPUs (AMD EPYC 9R45).", "r²SCAN single point with density of states (6 atoms, 192 k-points, 1,536-point k-mesh for the density of states, spin-polarised): 13 s on 4 vCPUs (AMD EPYC 9R45).", "r²SCAN+SOC single point with density of states (6 atoms, 192 k-points, 1,536-point k-mesh for the density of states): 3.2 min on 4 vCPUs (Intel Xeon 6975P-C).", "Together these used 1.9 vCPU-hours and 5 s of an H100."]}}